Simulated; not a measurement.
{"formula": "Cs2SbH", "space_group": "Pnma", "property": "Mössbauer parameters", "of": {"nucleus": "121Sb"}, "method": {"name": "r²SCAN+rVV10", "program": "dft", "known_error": "In our tests its isomer shifts missed 16 measured ones by 0.5 mm/s on average, and its quadrupole couplings missed 83 measured ones of various elements, three of them Sb's, by 10% in the median."}, "notes": ["The parameters are for atoms at rest. Velocities are for the γ ray of 37.13 keV. The coupling is eQVzz, for the ground level's tabulated quadrupole moment Q of −543 mb (Stone, IAEA, INDC(NDS)-0833, 2021).", "The isomer shift is against InSb, from the density at the nucleus by a straight line that is fitted to the measured shifts of 16 sites. In our tests that line put InSb itself at +0.47 mm/s, and not at zero. How well it ranks similar crystals hasn't been tested.", "Spin–orbit coupling is left out, which can move the gradients at and beside Sb. In our tests it moved some heavy elements' by next to nothing, and Bi's in Bi₂Se₃ by over half.", "The remaining notes are on the crystal's structure and ground state.", "The gap in r²SCAN+rVV10 is typically 20 to 30% too narrow, by our tests."], "structure": {"cell": {"a": 12.713, "b": 9.281, "c": 6.338}, "sites": [["Cs", "8d", 0.1281, 0.0007, 0.2259], ["Sb", "4c", 0.3777, 0.25, 0.2277], ["H", "4c", 0.2807, 0.25, 0.4217]], "relaxed_in": "r²SCAN+rVV10", "starting_structure": "a guess, made by putting other elements into another crystal's structure, and relaxing or resizing it with learned potentials"}, "values": {"sites": {"Sb": {"isomer_shift_mm_per_s": 0.65, "quadrupole_coupling_mm_per_s": -20.9, "Vzz_1e21_V_per_m2": 47.7, "asymmetry": 0.02, "Vzz_axis": "towards a neighbouring H"}}}, "ground_state": {"method": "r²SCAN+rVV10", "program": "dft", "energy_above_hull_meV_per_atom": 4, "magnetic_order": "none"}, "notes_on_the_results": {"notes": ["By Löwdin's projections, Sb's valence shell holds 1.61 s and 3.82 p electrons, of which the p orbital along the axis of Vzz holds 0.85 electrons, and the two across it 1.49 each on average. These counts move charge from anions to cations, so they compare only between sites with like neighbours, and to about 0.03 electron. In our tests such counts followed large changes of a gradient, but not always those of about 10%. In a few test crystals an s electron was worth about −19 mm/s of shift, and a p electron +1."]}, "run_times": {"this_property": ["r²SCAN+rVV10 single point with electric field gradients (16 atoms, 48 k-points): 14 s on 16 vCPUs (Intel Xeon).", "r²SCAN+rVV10 single point (16 atoms, 48 k-points): 19 s on 16 vCPUs (AMD EPYC).", "Together these used 8.8 vCPU-minutes."]}}